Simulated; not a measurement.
{"formula": "Al2O3", "space_group": "C2/m", "property": "electronic permittivity and Born charges", "method": {"name": "HSE06 perturbation theory, with the ions held, on the structure from r²SCAN", "program": "dft", "known_error": "In our tests of HSE06 on 19 crystals without moments, the electronic permittivity was typically 2% from the measured one, and at worst 35% too low."}, "notes": ["The indices and the reflectance, at normal incidence, hold well below the gap and above the vibrations, and the polarisability is by Clausius and Mossotti's relation. A single permittivity is a mean over directions, and the single index and the reflectance follow from the mean electronic permittivity. The principal indices are listed lowest first, and the birefringence is their spread.", "Tensors have x along a and y in the plane of a and b, and a Born tensor is that of the atom at its site's listed position, with a row for each direction of the field. An element's sites are numbered in the structure's order.", "The structure's stability wasn't tested in HSE06.", "The remaining notes are on the crystal's structure and ground state.", "A crystal with this formula and space group has been made, but this one began from another, predicted structure, and needn't have the same arrangement of atoms.", "The gap in r²SCAN is typically 20 to 30% too narrow, by our tests."], "structure": {"cell": {"a": 9.663, "b": 5.623, "c": 13.546, "beta": 90.57}, "sites": [["Al", "4e", 0.25, 0.25, 0], ["Al", "4i", 0.0027, 0, 0.1224], ["Al", "4i", 0.1664, 0, 0.6609], ["Al", "4i", 0.3246, 0, 0.2072], ["Al", "4i", 0.3329, 0, 0.4528], ["Al", "4i", 0.348, 0, 0.8396], ["Al", "8j", 0.0791, 0.2445, 0.34], ["O", "4i", 0.0037, 0, 0.7418], ["O", "4i", 0.1638, 0, 0.4063], ["O", "4i", 0.177, 0, 0.9165], ["O", "4i", 0.3211, 0, 0.0791], ["O", "4i", 0.3361, 0, 0.5874], ["O", "4i", 0.4945, 0, 0.7475], ["O", "8j", 0.0846, 0.2477, 0.5938], ["O", "8j", 0.0953, 0.2509, 0.0862], ["O", "8j", 0.2394, 0.2711, 0.2544]], "relaxed_in": "r²SCAN", "starting_structure": "a calculated one from the Alexandria database"}, "values": {"electronic_permittivity": 2.95, "refractive_index": 1.72, "principal_refractive_indices": [1.712, 1.718, 1.722], "birefringence": 0.01, "reflectance_below_the_gap": 0.07, "electronic_polarisability_Å3_per_formula_unit": 4.32, "electronic_permittivity_tensor": [[2.95, 0, -0.01], [0, 2.97, 0], [-0.01, 0, 2.93]], "born_charges_e": [{"site": "Al1", "mean": 2.96, "tensor": [[2.67, 0.06, -0.16], [0.06, 3.07, -0.09], [-0.18, -0.12, 3.15]]}, {"site": "Al2", "mean": 2.81, "tensor": [[3.01, 0, 0], [0, 2.67, 0], [0.06, 0, 2.74]]}, {"site": "Al3", "mean": 2.93, "tensor": [[3.07, 0, 0.02], [0, 3.06, 0], [0.03, 0, 2.67]]}, {"site": "Al4", "mean": 2.88, "tensor": [[2.93, 0, 0.15], [0, 2.86, 0], [0.09, 0, 2.84]]}, {"site": "Al5", "mean": 2.81, "tensor": [[2.66, 0, 0], [0, 2.66, 0], [0.01, 0, 3.12]]}, {"site": "Al6", "mean": 2.93, "tensor": [[2.76, 0, -0.09], [0, 3.07, 0], [-0.1, 0, 2.96]]}, {"site": "Al7", "mean": 2.92, "tensor": [[3.02, -0.01, -0.03], [-0.01, 3.05, -0.01], [-0.02, -0.01, 2.68]]}, {"site": "O1", "mean": -1.98, "tensor": [[-1.89, 0, 0.06], [0, -1.87, 0], [0.03, 0, -2.18]]}, {"site": "O2", "mean": -1.88, "tensor": [[-1.97, 0, -0.38], [0, -1.95, 0], [-0.39, 0, -1.71]]}, {"site": "O3", "mean": -1.99, "tensor": [[-2.2, 0, -0.12], [0, -1.86, 0], [-0.08, 0, -1.91]]}, {"site": "O4", "mean": -1.87, "tensor": [[-1.51, 0, -0.24], [0, -1.96, 0], [-0.22, 0, -2.14]]}, {"site": "O5", "mean": -2.0, "tensor": [[-1.84, 0, 0], [0, -1.85, 0], [0.01, 0, -2.3]]}, {"site": "O6", "mean": -1.98, "tensor": [[-2.23, 0, -0.07], [0, -1.86, 0], [-0.11, 0, -1.86]]}, {"site": "O7", "mean": -1.88, "tensor": [[-1.96, -0.01, 0.19], [-0.01, -1.98, 0.33], [0.19, 0.35, -1.71]]}, {"site": "O8", "mean": -1.87, "tensor": [[-1.88, -0.32, 0.23], [-0.29, -1.98, -0.12], [0.23, -0.13, -1.76]]}, {"site": "O9", "mean": -1.98, "tensor": [[-1.92, 0.14, 0.02], [0.15, -2.11, -0.1], [0.02, -0.1, -1.9]]}]}, "measured": ["Measured on Al2O3 (phase not stated): electronic permittivity 3.1.", "Measured on Al2O3 (R-3c): electronic permittivity 3.1 (single crystal, 300 K).", "Measured on Al2O3 (corundum, R-3c): refractive index 1.76 (average value).", "Measured on Al2O3 (phase not stated): refractive index 1.76 (mean index).", "Measured on Al2O3 (sapphire, R-3c): refractive index 1.768 (single crystal, at 589.29 nm, 298 K).", "Measured on Al2O3 (phase not stated): size of the birefringence 0.008.", "Measured on Al2O3 (corundum, R-3c): size of the birefringence 0.008 (single crystal, visible)."], "ground_state": {"method": "r²SCAN", "program": "dft", "energy_above_hull_meV_per_atom": 53, "magnetic_order": "none"}, "notes_on_the_results": {"notes": ["The remaining notes are on the crystal's structure and ground state.", "The crystal lies 53 meV per atom above another structure of this formula, a measured one (COD 2300448) in space group R-3c."]}, "run_times": {"this_property": ["HSE06 single point (40 atoms, 9 k-points): 17 s on 16 vCPUs (AMD EPYC).", "HSE06 DFPT permittivity and Born charges with their ground state (40 atoms, 9 k-points): 5.5 min on 16 vCPUs (AMD EPYC).", "Together these used 92 vCPU-minutes."]}}